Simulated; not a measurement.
{"material": "amorphous Si₀.₈Sn₀.₂O₂ on 4H-SiC", "family": "amorphous insulators on GaN and silicon carbide", "design": {"channel": "4H-SiC", "host": "Si", "guest": "Sn", "share": 0.2, "nitrogen": 0}, "what": "one periodic stack of amorphous Si₀.₈Sn₀.₂O₂ and 4H-SiC(0001), with two interfaces", "formula": "Sn7C120H24O82Si148", "method": "Quenched from the melt with the learned potential PET-MAD, and partly relaxed in r²SCAN with the channel's inner planes held. The barriers use this stack's line-up, HSE06 edges for the channel, and dielectric-dependent PBE0 edges for the vibrating glass. The channel is two mirrored halves, whose backs are capped with hydrogen and face each other across a gap.", "check_against_measurements": {"summary": "Barriers for holes were compared with 18 photoemission values from three groups, mostly of simple oxides on GaN. A change of insulator within one group's values was 0.63 eV off, against 1.03 eV for predicting no change, but among the metal oxides alone it was hardly better than predicting no change. Barriers for electrons failed the same check (1.6 eV off, no better than no change), and oxynitrides, the interface's own dipole and the other properties are unchecked.", "properties": {"barrier for holes": {"bar": "missed, with an error in a change of 0.63 eV, where 0.5 was allowed and predicting no change gives 1.03", "least_change_taken_as_resolved": "0.65 eV"}}, "failed": {"barrier for electrons": "an error in a change of 1.63 eV, against a bar of 0.50 and 1.60 for predicting no change"}}, "known_limit": "Against 12 measured cases on GaN and SiC, ten of this method's conduction edges were within about 0.8 eV, as often high as low. MgO's was about 3 eV too low, and that of an oxide of Al and Ti 1.5 eV too high. So a change in the barrier for electrons between insulators was no better than predicting none.", "caveats": ["By our own rule, a cell is partly crystallised if its cations' strongest Bragg peak is over half a perfect crystal's. Glassy ones have 0.15 to 0.4 of it, and some lie between.", "The hybrid's gaps of these glasses can miss those of real films by about 2 eV either way. Silica's is 9.9 eV against a measured 8.9 (Afanas'ev and Stesmans, 2000), and MgO's barriers on GaN are 2.3 eV for holes and 0.1 for electrons, against a measured 1.2 and 2.8 (Supardan and colleagues, 2019)."], "against_photoemission": "This very pair wasn't compared. In the check's SiO₂ on 4H-SiC, the insulator's conduction edge over the channel's valence edge is 0.13 eV above one group's measured value, and the barrier for holes is 0.88 eV above one group's measured value. This design may miss by another amount.", "quench_ps": 13.8, "partly_crystallised": false, "strongest_bragg_peak_of_the_cations": 0.305, "barriers_ev": {"electrons": 1.432, "holes": 2.769}, "r2scan_gap_at_one_k_point_ev": 0.052, "largest_force_left_ev_angstrom": 0.205, "structure_from_learned_potential": {"lattice_angstrom": [[9.228, 5.328, 0.0], [-9.228, 5.328, 0.0], [0.0, 0.0, 46.611]], "sites_fractional": [["Si", 0.0034, 0.5031, 0.588], ["Si", 0.1671, 0.8382, 0.5908], ["Si", 0.0042, 0.0024, 0.5893], ["Si", 0.1675, 0.3342, 0.588], ["Si", 0.3348, 0.6682, 0.5876], ["Si", 0.3338, 0.1696, 0.5892], ["Si", 0.4976, 0.5045, 0.5902], ["Si", 0.6694, 0.8413, 0.5877], ["Si", 0.496, 0.9932, 0.5879], ["Si", 0.6692, 0.3272, 0.5899], ["Si", 0.8322, 0.6637, 0.5876], ["Si", 0.8381, 0.1699, 0.5865], ["C", 0.1684, 0.6719, 0.5751], ["C", 0.3338, 0.0016, 0.5751], ["C", 0.1682, 0.1684, 0.5741], ["C", 0.333, 0.5008, 0.5738], ["C", 0.5005, 0.8325, 0.5732], ["C", 0.5044, 0.337, 0.5767], ["C", 0.6668, 0.6699, 0.5755], ["C", 0.8385, 0.0031, 0.5741], ["C", 0.665, 0.1621, 0.5743], ["C", 0.8327, 0.4963, 0.5745], ["C", 0.9997, 0.8327, 0.575], ["C", 0.0029, 0.337, 0.5736], ["Si", 0.1668, 0.6681, 0.5346], ["Si", 0.333, 0.0, 0.5347], ["Si", 0.1669, 0.1669, 0.5343], ["Si", 0.3333, 0.4999, 0.5341], ["Si", 0.4999, 0.833, 0.5337], ["Si", 0.5009, 0.3342, 0.5353], ["Si", 0.6662, 0.6671, 0.5347], ["Si", 0.8346, 0.0004, 0.5341], ["Si", 0.6658, 0.1657, 0.5341], ["Si", 0.8329, 0.4988, 0.5343], ["Si", 0.0003, 0.8334, 0.5347], ["Si", 0.0009, 0.3342, 0.5338], ["C", 0.1667, 0.5, 0.5205], ["C", 0.3333, 0.8333, 0.5205], ["C", 0.1667, 1.0, 0.5205], ["C", 0.3333, 0.3333, 0.5205], ["C", 0.5, 0.6667, 0.5205], ["C", 0.5, 0.1667, 0.5205], ["C", 0.6667, 0.5, 0.5205], ["C", 0.8333, 0.8333, 0.5205], ["C", 0.6667, 1.0, 0.5205], ["C", 0.8333, 0.3333, 0.5205], ["C", 0.0, 0.6667, 0.5205], ["C", 0.0, 0.1667, 0.5205], ["Si", 0.1667, 0.5, 0.4799], ["Si", 0.3333, 0.8333, 0.4799], ["Si", 0.1667, 1.0, 0.4799], ["Si", 0.3333, 0.3333, 0.4799], ["Si", 0.5, 0.6667, 0.4799], ["Si", 0.5, 0.1667, 0.4799], ["Si", 0.6667, 0.5, 0.4799], ["Si", 0.8333, 0.8333, 0.4799], ["Si", 0.6667, 1.0, 0.4799], ["Si", 0.8333, 0.3333, 0.4799], ["Si", 0.0, 0.6667, 0.4799], ["Si", 0.0, 0.1667, 0.4799], ["C", 0.1667, 0.6667, 0.4664], ["C", 0.3333, 0.0, 0.4664], ["C", 0.1667, 0.1667, 0.4664], ["C", 0.3333, 0.5, 0.4664], ["C", 0.5, 0.8333, 0.4664], ["C", 0.5, 0.3333, 0.4664], ["C", 0.6667, 0.6667, 0.4664], ["C", 0.8333, 0.0, 0.4664], ["C", 0.6667, 0.1667, 0.4664], ["C", 0.8333, 0.5, 0.4664], ["C", 0.0, 0.8333, 0.4664], ["C", 0.0, 0.3333, 0.4664], ["Si", 0.1667, 0.6667, 0.4259], ["Si", 0.3333, 0.0, 0.4259], ["Si", 0.1667, 0.1667, 0.4259], ["Si", 0.3333, 0.5, 0.4259], ["Si", 0.5, 0.8333, 0.4259], ["Si", 0.5, 0.3333, 0.4259], ["Si", 0.6667, 0.6667, 0.4259], ["Si", 0.8333, 0.0, 0.4259], ["Si", 0.6667, 0.1667, 0.4259], ["Si", 0.8333, 0.5, 0.4259], ["Si", 0.0, 0.8333, 0.4259], ["Si", 0.0, 0.3333, 0.4259], ["C", 1.0, 0.5, 0.4125], ["C", 0.1667, 0.8333, 0.4125], ["C", 0.0, 0.0, 0.4125], ["C", 0.1667, 0.3333, 0.4125], ["C", 0.3333, 0.6667, 0.4125], ["C", 0.3333, 0.1667, 0.4125], ["C", 0.5, 0.5, 0.4125], ["C", 0.6667, 0.8333, 0.4125], ["C", 0.5, 1.0, 0.4125], ["C", 0.6667, 0.3333, 0.4125], ["C", 0.8333, 0.6667, 0.4125], ["C", 0.8333, 0.1667, 0.4125], ["Si", 1.0, 0.5, 0.3719], ["Si", 0.1667, 0.8333, 0.3719], ["Si", 0.0, 0.0, 0.3719], ["Si", 0.1667, 0.3333, 0.3719], ["Si", 0.3333, 0.6667, 0.3719], ["Si", 0.3333, 0.1667, 0.3719], ["Si", 0.5, 0.5, 0.3719], ["Si", 0.6667, 0.8333, 0.3719], ["Si", 0.5, 1.0, 0.3719], ["Si", 0.6667, 0.3333, 0.3719], ["Si", 0.8333, 0.6667, 0.3719], ["Si", 0.8333, 0.1667, 0.3719], ["C", 0.1667, 0.6667, 0.3583], ["C", 0.3333, 0.0, 0.3583], ["C", 0.1667, 0.1667, 0.3583], ["C", 0.3333, 0.5, 0.3583], ["C", 0.5, 0.8333, 0.3583], ["C", 0.5, 0.3333, 0.3583], ["C", 0.6667, 0.6667, 0.3583], ["C", 0.8333, 0.0, 0.3583], ["C", 0.6667, 0.1667, 0.3583], ["C", 0.8333, 0.5, 0.3583], ["C", 0.0, 0.8333, 0.3583], ["C", 0.0, 0.3333, 0.3583], ["H", 0.1667, 0.6667, 0.3354], ["H", 0.3333, 0.0, 0.3354], ["H", 0.1667, 0.1667, 0.3354], ["H", 0.3333, 0.5, 0.3354], ["H", 0.5, 0.8333, 0.3354], ["H", 0.5, 0.3333, 0.3354], ["H", 0.6667, 0.6667, 0.3354], ["H", 0.8333, 0.0, 0.3354], ["H", 0.6667, 0.1667, 0.3354], ["H", 0.8333, 0.5, 0.3354], ["H", 0.0, 0.8333, 0.3354], ["H", 0.0, 0.3333, 0.3354], ["Si", 0.0025, 0.5041, 0.0005], ["Si", 0.1648, 0.8451, 0.0017], ["Si", 0.999, 0.0067, 0.001], ["Si", 0.1689, 0.3368, 0.9992], ["Si", 0.3385, 0.6712, 0.9987], ["Si", 0.3362, 0.1756, 0.0012], ["Si", 0.501, 0.5043, 0.9993], ["Si", 0.6697, 0.8431, 0.0001], ["Si", 0.4926, 0.0031, 0.9994], ["Si", 0.6757, 0.342, 0.9983], ["Si", 0.8304, 0.6747, 0.9989], ["Si", 0.834, 0.1702, 0.0015], ["C", 0.1704, 0.6742, 0.012], ["C", 0.3334, 0.0074, 0.0151], ["C", 0.1675, 0.171, 0.014], ["C", 0.3342, 0.5038, 0.0133], ["C", 0.5006, 0.8393, 0.0128], ["C", 0.507, 0.3405, 0.0131], ["C", 0.6647, 0.6723, 0.013], ["C", 0.8336, 0.0048, 0.0155], ["C", 0.6647, 0.17, 0.0124], ["C", 0.8365, 0.5087, 0.0131], ["C", 0.9957, 0.8373, 0.014], ["C", 0.0023, 0.3371, 0.0138], ["Si", 0.1677, 0.6678, 0.0534], ["Si", 0.3337, 0.0015, 0.0546], ["Si", 0.1666, 0.1674, 0.0541], ["Si", 0.3335, 0.5006, 0.0536], ["Si", 0.5001, 0.8343, 0.0536], ["Si", 0.5019, 0.3348, 0.0536], ["Si", 0.6662, 0.6675, 0.0536], ["Si", 0.8333, 0.0005, 0.0548], ["Si", 0.6657, 0.1671, 0.0535], ["Si", 0.8334, 0.5016, 0.0536], ["Si", 0.9987, 0.8337, 0.0542], ["Si", 0.0008, 0.3337, 0.054], ["C", 0.1667, 0.5, 0.0674], ["C", 0.3333, 0.8333, 0.0674], ["C", 0.1667, 1.0, 0.0674], ["C", 0.3333, 0.3333, 0.0674], ["C", 0.5, 0.6667, 0.0674], ["C", 0.5, 0.1667, 0.0674], ["C", 0.6667, 0.5, 0.0674], ["C", 0.8333, 0.8333, 0.0674], ["C", 0.6667, 1.0, 0.0674], ["C", 0.8333, 0.3333, 0.0674], ["C", 0.0, 0.6667, 0.0674], ["C", 0.0, 0.1667, 0.0674], ["Si", 0.1667, 0.5, 0.108], ["Si", 0.3333, 0.8333, 0.108], ["Si", 0.1667, 1.0, 0.108], ["Si", 0.3333, 0.3333, 0.108], ["Si", 0.5, 0.6667, 0.108], ["Si", 0.5, 0.1667, 0.108], ["Si", 0.6667, 0.5, 0.108], ["Si", 0.8333, 0.8333, 0.108], ["Si", 0.6667, 1.0, 0.108], ["Si", 0.8333, 0.3333, 0.108], ["Si", 0.0, 0.6667, 0.108], ["Si", 0.0, 0.1667, 0.108], ["C", 0.1667, 0.6667, 0.1216], ["C", 0.3333, 0.0, 0.1216], ["C", 0.1667, 0.1667, 0.1216], ["C", 0.3333, 0.5, 0.1216], ["C", 0.5, 0.8333, 0.1216], ["C", 0.5, 0.3333, 0.1216], ["C", 0.6667, 0.6667, 0.1216], ["C", 0.8333, 0.0, 0.1216], ["C", 0.6667, 0.1667, 0.1216], ["C", 0.8333, 0.5, 0.1216], ["C", 0.0, 0.8333, 0.1216], ["C", 0.0, 0.3333, 0.1216], ["Si", 0.1667, 0.6667, 0.1621], ["Si", 0.3333, 0.0, 0.1621], ["Si", 0.1667, 0.1667, 0.1621], ["Si", 0.3333, 0.5, 0.1621], ["Si", 0.5, 0.8333, 0.1621], ["Si", 0.5, 0.3333, 0.1621], ["Si", 0.6667, 0.6667, 0.1621], ["Si", 0.8333, 0.0, 0.1621], ["Si", 0.6667, 0.1667, 0.1621], ["Si", 0.8333, 0.5, 0.1621], ["Si", 0.0, 0.8333, 0.1621], ["Si", 0.0, 0.3333, 0.1621], ["C", 1.0, 0.5, 0.1754], ["C", 0.1667, 0.8333, 0.1754], ["C", 0.0, 0.0, 0.1754], ["C", 0.1667, 0.3333, 0.1754], ["C", 0.3333, 0.6667, 0.1754], ["C", 0.3333, 0.1667, 0.1754], ["C", 0.5, 0.5, 0.1754], ["C", 0.6667, 0.8333, 0.1754], ["C", 0.5, 1.0, 0.1754], ["C", 0.6667, 0.3333, 0.1754], ["C", 0.8333, 0.6667, 0.1754], ["C", 0.8333, 0.1667, 0.1754], ["Si", 1.0, 0.5, 0.2161], ["Si", 0.1667, 0.8333, 0.2161], ["Si", 0.0, 0.0, 0.2161], ["Si", 0.1667, 0.3333, 0.2161], ["Si", 0.3333, 0.6667, 0.2161], ["Si", 0.3333, 0.1667, 0.2161], ["Si", 0.5, 0.5, 0.2161], ["Si", 0.6667, 0.8333, 0.2161], ["Si", 0.5, 1.0, 0.2161], ["Si", 0.6667, 0.3333, 0.2161], ["Si", 0.8333, 0.6667, 0.2161], ["Si", 0.8333, 0.1667, 0.2161], ["C", 0.1667, 0.6667, 0.2296], ["C", 0.3333, 0.0, 0.2296], ["C", 0.1667, 0.1667, 0.2296], ["C", 0.3333, 0.5, 0.2296], ["C", 0.5, 0.8333, 0.2296], ["C", 0.5, 0.3333, 0.2296], ["C", 0.6667, 0.6667, 0.2296], ["C", 0.8333, 0.0, 0.2296], ["C", 0.6667, 0.1667, 0.2296], ["C", 0.8333, 0.5, 0.2296], ["C", 0.0, 0.8333, 0.2296], ["C", 0.0, 0.3333, 0.2296], ["H", 0.1667, 0.6667, 0.2526], ["H", 0.3333, 0.0, 0.2526], ["H", 0.1667, 0.1667, 0.2526], ["H", 0.3333, 0.5, 0.2526], ["H", 0.5, 0.8333, 0.2526], ["H", 0.5, 0.3333, 0.2526], ["H", 0.6667, 0.6667, 0.2526], ["H", 0.8333, 0.0, 0.2526], ["H", 0.6667, 0.1667, 0.2526], ["H", 0.8333, 0.5, 0.2526], ["H", 0.0, 0.8333, 0.2526], ["H", 0.0, 0.3333, 0.2526], ["O", 0.0584, 0.2723, 0.8045], ["Si", 0.3015, 0.9395, 0.9466], ["O", 0.1918, 0.8254, 0.7708], ["O", 0.3404, 0.0963, 0.6783], ["Si", 0.6306, 0.4541, 0.8889], ["O", 0.8661, 0.3284, 0.9183], ["O", 0.4999, 0.4996, 0.9644], ["Si", 0.8866, 0.1858, 0.7999], ["O", 0.6728, 0.8748, 0.6218], ["O", 0.168, 0.8535, 0.6254], ["O", 0.2258, 0.6045, 0.7917], ["O", 0.02, 0.1907, 0.707], ["Si", 0.7448, 0.9607, 0.8455], ["O", 0.0981, 0.0851, 0.8926], ["Sn", 0.937, 0.425, 0.8794], ["O", 0.4278, 0.0698, 0.7317], ["O", 0.362, 0.1469, 0.7976], ["Si", 0.1841, 0.062, 0.866], ["O", 0.3368, 0.8487, 0.8721], ["O", 0.1668, 0.3395, 0.6226], ["O", 0.2525, 0.5545, 0.9139], ["O", 0.4916, 0.8106, 0.9132], ["Si", 0.662, 0.5156, 0.8304], ["Sn", 0.21, 0.4595, 0.8195], ["O", 0.6992, 0.848, 0.8195], ["O", 0.3153, 0.0531, 0.9224], ["O", 0.7122, 0.3562, 0.9636], ["Si", 0.2417, 0.1929, 0.8065], ["O", 0.682, 0.3016, 0.6245], ["O", 0.876, 0.8237, 0.785], ["O", 0.549, 0.8023, 0.669], ["Si", 0.8376, 0.0184, 0.9529], ["O", 0.7831, 0.9325, 0.7012], ["O", 0.1606, 0.1273, 0.8368], ["O", 0.3409, 0.6743, 0.6223], ["O", 0.9496, 0.6198, 0.6675], ["Sn", 0.3071, 0.5054, 0.646], ["O", 0.2546, 0.7905, 0.9301], ["O", 0.8534, 0.9419, 0.8668], ["O", 0.5104, 0.3385, 0.7097], ["O", 0.0095, 0.5097, 0.6224], ["Si", 0.8627, 0.4263, 0.9435], ["O", 0.0632, 0.3367, 0.8811], ["O", 0.6136, 0.582, 0.8032], ["O", 0.175, 0.7614, 0.8264], ["O", 0.1156, 0.8897, 0.8655], ["O", 0.6926, 0.8733, 0.9653], ["Si", 0.9286, 0.9696, 0.8978], ["Si", 0.3878, 0.1648, 0.7095], ["O", 0.8322, 0.293, 0.7884], ["Si", 0.868, 0.4331, 0.8082], ["O", 0.4868, 0.9651, 0.6227], ["O", 0.0762, 0.633, 0.8789], ["Si", 0.4924, 0.9109, 0.8866], ["Si", 0.8073, 0.6254, 0.6558], ["O", 0.4826, 0.5165, 0.6244], ["O", 0.1796, 0.3357, 0.9645], ["O", 0.0146, 0.007, 0.6235], ["O", 0.3418, 0.187, 0.9665], ["Si", 0.1411, 0.6972, 0.7943], ["O", 0.8094, 0.6778, 0.836], ["Si", 0.0069, 0.5086, 0.6574], ["Si", 0.5865, 0.9255, 0.6438], ["O", 0.1583, 0.5296, 0.6697], ["Si", 0.9496, 0.9801, 0.7695], ["O", 0.359, 0.6733, 0.964], ["Si", 0.4411, 0.1447, 0.8992], ["Si", 0.9603, 0.0189, 0.705], ["O", 0.9983, 0.487, 0.9661], ["Si", 0.342, 0.7043, 0.9304], ["Sn", 0.2079, 0.3442, 0.723], ["O", 0.8601, 0.0622, 0.7763], ["O", 0.558, 0.4666, 0.8588], ["O", 0.3293, 0.1713, 0.6235], ["O", 0.1188, 0.0787, 0.7814], ["O", 0.789, 0.7604, 0.6651], ["O", 0.2591, 0.1652, 0.7302], ["O", 0.0485, 0.9799, 0.6824], ["O", 0.3137, 0.3629, 0.9017], ["O", 0.3664, 0.424, 0.679], ["Si", 0.7558, 0.7418, 0.8094], ["O", 0.7555, 0.4291, 0.8765], ["O", 0.9783, 0.0141, 0.9664], ["Sn", 0.3428, 0.3404, 0.942], ["O", 0.3023, 0.5277, 0.8574], ["O", 0.545, 0.0763, 0.8974], ["O", 0.4535, 0.991, 0.9649], ["O", 0.8164, 0.6896, 0.9644], ["O", 0.667, 0.0798, 0.661], ["O", 0.1648, 0.8859, 0.9681], ["Sn", 0.1775, 0.0205, 0.6491], ["Si", 0.7627, 0.2315, 0.644], ["O", 0.6723, 0.5881, 0.9111], ["O", 0.5246, 0.3134, 0.9101], ["O", 0.323, 0.3669, 0.8059], ["O", 0.6035, 0.9229, 0.863], ["O", 0.5927, 0.6315, 0.7035], ["O", 0.8221, 0.6389, 0.6216], ["O", 0.8097, 0.1174, 0.8307], ["O", 0.3583, 0.1406, 0.8702], ["O", 0.9716, 0.9556, 0.7367], ["O", 0.6578, 0.4851, 0.6667], ["Si", 0.2318, 0.4445, 0.8876], ["O", 0.7112, 0.4055, 0.8184], ["Sn", 0.2846, 0.033, 0.7621], ["Si", 0.1711, 0.7752, 0.8607], ["Si", 0.6776, 0.7831, 0.6851], ["O", 0.8337, 0.157, 0.9666], ["O", 0.8955, 0.5749, 0.9273], ["O", 0.8727, 0.3494, 0.6663], ["O", 0.967, 0.4329, 0.8353], ["Si", 0.5348, 0.4705, 0.6889], ["O", 0.8474, 0.1854, 0.6209], ["Si", 0.823, 0.6744, 0.9295], ["O", 0.9145, 0.8301, 0.9147], ["O", 0.9664, 0.5836, 0.7909], ["O", 0.8505, 0.0317, 0.9189]]}, "structure_after_r2scan": {"lattice_angstrom": [[9.228, 5.328, 0.0], [-9.228, 5.328, 0.0], [0.0, 0.0, 46.611]], "sites_fractional": [["Si", 0.0026, 0.5017, 0.5881], ["Si", 0.1668, 0.8367, 0.5908], ["Si", 0.0036, 0.0012, 0.5892], ["Si", 0.1673, 0.3333, 0.5882], ["Si", 0.3351, 0.667, 0.5879], ["Si", 0.3334, 0.1684, 0.5896], ["Si", 0.4979, 0.5039, 0.5904], ["Si", 0.669, 0.8396, 0.5879], ["Si", 0.4961, 0.9919, 0.5882], ["Si", 0.6692, 0.3256, 0.5901], ["Si", 0.8303, 0.6606, 0.5882], ["Si", 0.8377, 0.1684, 0.5866], ["C", 0.1667, 0.669, 0.5751], ["C", 0.3324, 0.9992, 0.5752], ["C", 0.1667, 0.1659, 0.5741], ["C", 0.3311, 0.4982, 0.5737], ["C", 0.499, 0.83, 0.5732], ["C", 0.5029, 0.3344, 0.5769], ["C", 0.6654, 0.6678, 0.5755], ["C", 0.8366, 0.0006, 0.5741], ["C", 0.6634, 0.1594, 0.5743], ["C", 0.8313, 0.4937, 0.5745], ["C", 0.9969, 0.8285, 0.5751], ["C", 0.0013, 0.3347, 0.5736], ["Si", 0.1673, 0.6682, 0.5345], ["Si", 0.3334, 0.0002, 0.5347], ["Si", 0.1672, 0.1672, 0.5342], ["Si", 0.3337, 0.5002, 0.534], ["Si", 0.5002, 0.8331, 0.5337], ["Si", 0.5012, 0.3342, 0.5353], ["Si", 0.6665, 0.6673, 0.5347], ["Si", 0.8349, 0.0005, 0.534], ["Si", 0.6661, 0.1658, 0.5341], ["Si", 0.8331, 0.4988, 0.5343], ["Si", 0.0002, 0.8331, 0.5346], ["Si", 0.0011, 0.3343, 0.5338], ["C", 0.1667, 0.5, 0.5205], ["C", 0.3333, 0.8333, 0.5205], ["C", 0.1667, 1.0, 0.5205], ["C", 0.3333, 0.3333, 0.5205], ["C", 0.5, 0.6667, 0.5205], ["C", 0.5, 0.1667, 0.5205], ["C", 0.6667, 0.5, 0.5205], ["C", 0.8333, 0.8333, 0.5205], ["C", 0.6667, 1.0, 0.5205], ["C", 0.8333, 0.3333, 0.5205], ["C", 0.0, 0.6667, 0.5205], ["C", 0.0, 0.1667, 0.5205], ["Si", 0.1667, 0.5, 0.4799], ["Si", 0.3333, 0.8333, 0.4799], ["Si", 0.1667, 1.0, 0.4799], ["Si", 0.3333, 0.3333, 0.4799], ["Si", 0.5, 0.6667, 0.4799], ["Si", 0.5, 0.1667, 0.4799], ["Si", 0.6667, 0.5, 0.4799], ["Si", 0.8333, 0.8333, 0.4799], ["Si", 0.6667, 1.0, 0.4799], ["Si", 0.8333, 0.3333, 0.4799], ["Si", 0.0, 0.6667, 0.4799], ["Si", 0.0, 0.1667, 0.4799], ["C", 0.1667, 0.6667, 0.4664], ["C", 0.3333, 0.0, 0.4664], ["C", 0.1667, 0.1667, 0.4664], ["C", 0.3333, 0.5, 0.4664], ["C", 0.5, 0.8333, 0.4664], ["C", 0.5, 0.3333, 0.4664], ["C", 0.6667, 0.6667, 0.4664], ["C", 0.8333, 0.0, 0.4664], ["C", 0.6667, 0.1667, 0.4664], ["C", 0.8333, 0.5, 0.4664], ["C", 0.0, 0.8333, 0.4664], ["C", 0.0, 0.3333, 0.4664], ["Si", 0.1667, 0.6667, 0.4259], ["Si", 0.3333, 0.0, 0.4259], ["Si", 0.1667, 0.1667, 0.4259], ["Si", 0.3333, 0.5, 0.4259], ["Si", 0.5, 0.8333, 0.4259], ["Si", 0.5, 0.3333, 0.4259], ["Si", 0.6667, 0.6667, 0.4259], ["Si", 0.8333, 0.0, 0.4259], ["Si", 0.6667, 0.1667, 0.4259], ["Si", 0.8333, 0.5, 0.4259], ["Si", 0.0, 0.8333, 0.4259], ["Si", 0.0, 0.3333, 0.4259], ["C", 1.0, 0.5, 0.4125], ["C", 0.1667, 0.8333, 0.4125], ["C", 0.0, 0.0, 0.4125], ["C", 0.1667, 0.3333, 0.4125], ["C", 0.3333, 0.6667, 0.4125], ["C", 0.3333, 0.1667, 0.4125], ["C", 0.5, 0.5, 0.4125], ["C", 0.6667, 0.8333, 0.4125], ["C", 0.5, 1.0, 0.4125], ["C", 0.6667, 0.3333, 0.4125], ["C", 0.8333, 0.6667, 0.4125], ["C", 0.8333, 0.1667, 0.4125], ["Si", 1.0, 0.5, 0.3719], ["Si", 0.1667, 0.8333, 0.3719], ["Si", 0.0, 0.0, 0.3719], ["Si", 0.1667, 0.3333, 0.3719], ["Si", 0.3333, 0.6667, 0.3719], ["Si", 0.3333, 0.1667, 0.3719], ["Si", 0.5, 0.5, 0.3719], ["Si", 0.6667, 0.8333, 0.3719], ["Si", 0.5, 1.0, 0.3719], ["Si", 0.6667, 0.3333, 0.3719], ["Si", 0.8333, 0.6667, 0.3719], ["Si", 0.8333, 0.1667, 0.3719], ["C", 0.1667, 0.6667, 0.3583], ["C", 0.3333, 0.0, 0.3583], ["C", 0.1667, 0.1667, 0.3583], ["C", 0.3333, 0.5, 0.3583], ["C", 0.5, 0.8333, 0.3583], ["C", 0.5, 0.3333, 0.3583], ["C", 0.6667, 0.6667, 0.3583], ["C", 0.8333, 0.0, 0.3583], ["C", 0.6667, 0.1667, 0.3583], ["C", 0.8333, 0.5, 0.3583], ["C", 0.0, 0.8333, 0.3583], ["C", 0.0, 0.3333, 0.3583], ["H", 0.1667, 0.6667, 0.3354], ["H", 0.3333, 0.0, 0.3354], ["H", 0.1667, 0.1667, 0.3354], ["H", 0.3333, 0.5, 0.3354], ["H", 0.5, 0.8333, 0.3354], ["H", 0.5, 0.3333, 0.3354], ["H", 0.6667, 0.6667, 0.3354], ["H", 0.8333, 0.0, 0.3354], ["H", 0.6667, 0.1667, 0.3354], ["H", 0.8333, 0.5, 0.3354], ["H", 0.0, 0.8333, 0.3354], ["H", 0.0, 0.3333, 0.3354], ["Si", 0.0014, 0.4988, 0.0004], ["Si", 0.1644, 0.8378, 0.0009], ["Si", 0.9992, 0.0028, 0.0009], ["Si", 0.1665, 0.3329, 0.9997], ["Si", 0.3388, 0.667, 0.998], ["Si", 0.3347, 0.1704, 0.001], ["Si", 0.5002, 0.5001, 0.9991], ["Si", 0.6695, 0.8385, 0.9999], ["Si", 0.492, 0.9979, 0.999], ["Si", 0.6747, 0.3369, 0.9983], ["Si", 0.8294, 0.6681, 0.999], ["Si", 0.833, 0.1653, 0.0012], ["C", 0.1697, 0.6687, 0.0118], ["C", 0.3316, 0.002, 0.0145], ["C", 0.1665, 0.1672, 0.0141], ["C", 0.3333, 0.5002, 0.0131], ["C", 0.5001, 0.8349, 0.0125], ["C", 0.5058, 0.3359, 0.0129], ["C", 0.6642, 0.6681, 0.0129], ["C", 0.8331, 0.0006, 0.0153], ["C", 0.6635, 0.165, 0.0122], ["C", 0.8357, 0.5038, 0.0132], ["C", 0.9961, 0.833, 0.0133], ["C", 0.9999, 0.3323, 0.014], ["Si", 0.1679, 0.6671, 0.0532], ["Si", 0.3335, 0.0009, 0.0542], ["Si", 0.1666, 0.1669, 0.0541], ["Si", 0.3336, 0.5004, 0.0535], ["Si", 0.5002, 0.8337, 0.0534], ["Si", 0.502, 0.3343, 0.0535], ["Si", 0.6661, 0.6669, 0.0535], ["Si", 0.8335, 0.0002, 0.0546], ["Si", 0.6656, 0.1663, 0.0533], ["Si", 0.8336, 0.501, 0.0536], ["Si", 0.999, 0.8332, 0.0538], ["Si", 0.0005, 0.333, 0.054], ["C", 0.1667, 0.5, 0.0674], ["C", 0.3333, 0.8333, 0.0674], ["C", 0.1667, 1.0, 0.0674], ["C", 0.3333, 0.3333, 0.0674], ["C", 0.5, 0.6667, 0.0674], ["C", 0.5, 0.1667, 0.0674], ["C", 0.6667, 0.5, 0.0674], ["C", 0.8333, 0.8333, 0.0674], ["C", 0.6667, 1.0, 0.0674], ["C", 0.8333, 0.3333, 0.0674], ["C", 0.0, 0.6667, 0.0674], ["C", 0.0, 0.1667, 0.0674], ["Si", 0.1667, 0.5, 0.108], ["Si", 0.3333, 0.8333, 0.108], ["Si", 0.1667, 1.0, 0.108], ["Si", 0.3333, 0.3333, 0.108], ["Si", 0.5, 0.6667, 0.108], ["Si", 0.5, 0.1667, 0.108], ["Si", 0.6667, 0.5, 0.108], ["Si", 0.8333, 0.8333, 0.108], ["Si", 0.6667, 1.0, 0.108], ["Si", 0.8333, 0.3333, 0.108], ["Si", 0.0, 0.6667, 0.108], ["Si", 0.0, 0.1667, 0.108], ["C", 0.1667, 0.6667, 0.1216], ["C", 0.3333, 0.0, 0.1216], ["C", 0.1667, 0.1667, 0.1216], ["C", 0.3333, 0.5, 0.1216], ["C", 0.5, 0.8333, 0.1216], ["C", 0.5, 0.3333, 0.1216], ["C", 0.6667, 0.6667, 0.1216], ["C", 0.8333, 0.0, 0.1216], ["C", 0.6667, 0.1667, 0.1216], ["C", 0.8333, 0.5, 0.1216], ["C", 0.0, 0.8333, 0.1216], ["C", 0.0, 0.3333, 0.1216], ["Si", 0.1667, 0.6667, 0.1621], ["Si", 0.3333, 0.0, 0.1621], ["Si", 0.1667, 0.1667, 0.1621], ["Si", 0.3333, 0.5, 0.1621], ["Si", 0.5, 0.8333, 0.1621], ["Si", 0.5, 0.3333, 0.1621], ["Si", 0.6667, 0.6667, 0.1621], ["Si", 0.8333, 0.0, 0.1621], ["Si", 0.6667, 0.1667, 0.1621], ["Si", 0.8333, 0.5, 0.1621], ["Si", 0.0, 0.8333, 0.1621], ["Si", 0.0, 0.3333, 0.1621], ["C", 1.0, 0.5, 0.1754], ["C", 0.1667, 0.8333, 0.1754], ["C", 0.0, 0.0, 0.1754], ["C", 0.1667, 0.3333, 0.1754], ["C", 0.3333, 0.6667, 0.1754], ["C", 0.3333, 0.1667, 0.1754], ["C", 0.5, 0.5, 0.1754], ["C", 0.6667, 0.8333, 0.1754], ["C", 0.5, 1.0, 0.1754], ["C", 0.6667, 0.3333, 0.1754], ["C", 0.8333, 0.6667, 0.1754], ["C", 0.8333, 0.1667, 0.1754], ["Si", 1.0, 0.5, 0.2161], ["Si", 0.1667, 0.8333, 0.2161], ["Si", 0.0, 0.0, 0.2161], ["Si", 0.1667, 0.3333, 0.2161], ["Si", 0.3333, 0.6667, 0.2161], ["Si", 0.3333, 0.1667, 0.2161], ["Si", 0.5, 0.5, 0.2161], ["Si", 0.6667, 0.8333, 0.2161], ["Si", 0.5, 1.0, 0.2161], ["Si", 0.6667, 0.3333, 0.2161], ["Si", 0.8333, 0.6667, 0.2161], ["Si", 0.8333, 0.1667, 0.2161], ["C", 0.1667, 0.6667, 0.2296], ["C", 0.3333, 0.0, 0.2296], ["C", 0.1667, 0.1667, 0.2296], ["C", 0.3333, 0.5, 0.2296], ["C", 0.5, 0.8333, 0.2296], ["C", 0.5, 0.3333, 0.2296], ["C", 0.6667, 0.6667, 0.2296], ["C", 0.8333, 0.0, 0.2296], ["C", 0.6667, 0.1667, 0.2296], ["C", 0.8333, 0.5, 0.2296], ["C", 0.0, 0.8333, 0.2296], ["C", 0.0, 0.3333, 0.2296], ["H", 0.1667, 0.6667, 0.2526], ["H", 0.3333, 0.0, 0.2526], ["H", 0.1667, 0.1667, 0.2526], ["H", 0.3333, 0.5, 0.2526], ["H", 0.5, 0.8333, 0.2526], ["H", 0.5, 0.3333, 0.2526], ["H", 0.6667, 0.6667, 0.2526], ["H", 0.8333, 0.0, 0.2526], ["H", 0.6667, 0.1667, 0.2526], ["H", 0.8333, 0.5, 0.2526], ["H", 0.0, 0.8333, 0.2526], ["H", 0.0, 0.3333, 0.2526], ["O", 0.0564, 0.2608, 0.7913], ["Si", 0.3035, 0.9213, 0.9453], ["O", 0.185, 0.775, 0.7691], ["O", 0.3297, 0.0781, 0.6784], ["Si", 0.6366, 0.4326, 0.8885], ["O", 0.8581, 0.3091, 0.9187], ["O", 0.4959, 0.4927, 0.9641], ["Si", 0.8863, 0.1451, 0.7953], ["O", 0.6703, 0.8711, 0.622], ["O", 0.1634, 0.8472, 0.6254], ["O", 0.2346, 0.5762, 0.7956], ["O", 0.0104, 0.1623, 0.7145], ["Si", 0.7518, 0.9297, 0.8442], ["O", 0.0888, 0.0549, 0.891], ["Sn", 0.9362, 0.3956, 0.8798], ["O", 0.4216, 0.0407, 0.7297], ["O", 0.3502, 0.0891, 0.7961], ["Si", 0.1754, 0.0191, 0.8668], ["O", 0.3481, 0.813, 0.8658], ["O", 0.1655, 0.3371, 0.6227], ["O", 0.2684, 0.5333, 0.9139], ["O", 0.4997, 0.7879, 0.9095], ["Si", 0.6606, 0.4787, 0.8305], ["Sn", 0.1946, 0.407, 0.819], ["O", 0.6853, 0.8057, 0.82], ["O", 0.313, 0.0389, 0.9225], ["O", 0.7105, 0.3471, 0.9636], ["Si", 0.2288, 0.1291, 0.8066], ["O", 0.6802, 0.2962, 0.6246], ["O", 0.8512, 0.7723, 0.7824], ["O", 0.5423, 0.7925, 0.669], ["Si", 0.8379, 0.0105, 0.9525], ["O", 0.7733, 0.9147, 0.7027], ["O", 0.1384, 0.0558, 0.8355], ["O", 0.3393, 0.6689, 0.6225], ["O", 0.9423, 0.6128, 0.6674], ["Sn", 0.3043, 0.5009, 0.6469], ["O", 0.2699, 0.7809, 0.9265], ["O", 0.8378, 0.8933, 0.8681], ["O", 0.4944, 0.3183, 0.7098], ["O", 0.0051, 0.5051, 0.6225], ["Si", 0.8599, 0.4118, 0.9436], ["O", 0.0599, 0.3065, 0.8843], ["O", 0.5998, 0.5359, 0.8034], ["O", 0.1508, 0.7305, 0.8253], ["O", 0.1227, 0.8508, 0.8705], ["O", 0.6933, 0.8659, 0.965], ["Si", 0.9209, 0.9445, 0.8982], ["Si", 0.3792, 0.1427, 0.7099], ["O", 0.8021, 0.2329, 0.7895], ["Si", 0.8588, 0.3819, 0.8081], ["O", 0.4845, 0.9599, 0.6228], ["O", 0.0943, 0.5948, 0.8774], ["Si", 0.4976, 0.8898, 0.8832], ["Si", 0.7966, 0.6128, 0.6562], ["O", 0.4806, 0.5146, 0.6243], ["O", 0.171, 0.3297, 0.9649], ["O", 0.0113, 0.0012, 0.6233], ["O", 0.3362, 0.1778, 0.9663], ["Si", 0.1355, 0.6539, 0.7946], ["O", 0.8056, 0.643, 0.834], ["Si", 0.0034, 0.5046, 0.6576], ["Si", 0.5825, 0.9183, 0.6442], ["O", 0.156, 0.5291, 0.6693], ["Si", 0.9365, 0.929, 0.7676], ["O", 0.3622, 0.6682, 0.9632], ["Si", 0.4367, 0.1232, 0.8985], ["Si", 0.9506, 0.9945, 0.7066], ["O", 0.9956, 0.4765, 0.966], ["Si", 0.353, 0.6898, 0.9287], ["Sn", 0.194, 0.3051, 0.7333], ["O", 0.8509, 0.0167, 0.7725], ["O", 0.5567, 0.435, 0.8587], ["O", 0.3247, 0.1653, 0.6238], ["O", 0.1029, 0.0234, 0.7811], ["O", 0.7761, 0.747, 0.6651], ["O", 0.2505, 0.1307, 0.7323], ["O", 0.0373, 0.9735, 0.6809], ["O", 0.3106, 0.33, 0.9025], ["O", 0.36, 0.4104, 0.6778], ["Si", 0.7389, 0.6987, 0.8084], ["O", 0.7701, 0.4248, 0.8747], ["O", 0.9793, 0.0083, 0.9661], ["Sn", 0.3326, 0.3318, 0.9436], ["O", 0.2929, 0.4782, 0.8562], ["O", 0.5311, 0.0448, 0.8964], ["O", 0.4534, 0.98, 0.9644], ["O", 0.8095, 0.6691, 0.9645], ["O", 0.6643, 0.0732, 0.6612], ["O", 0.1655, 0.8617, 0.9665], ["Sn", 0.172, 0.0126, 0.649], ["Si", 0.7599, 0.2253, 0.6443], ["O", 0.6705, 0.5658, 0.9105], ["O", 0.5363, 0.29, 0.9083], ["O", 0.2996, 0.3017, 0.808], ["O", 0.6235, 0.9354, 0.8602], ["O", 0.5815, 0.6148, 0.7037], ["O", 0.8112, 0.627, 0.6218], ["O", 0.8552, 0.0796, 0.8277], ["O", 0.3505, 0.1145, 0.8695], ["O", 0.964, 0.9072, 0.7347], ["O", 0.6499, 0.4704, 0.6674], ["Si", 0.2309, 0.4136, 0.8881], ["O", 0.7072, 0.3669, 0.8184], ["Sn", 0.2728, 0.9813, 0.7601], ["Si", 0.1757, 0.7409, 0.8597], ["Si", 0.6664, 0.7678, 0.6859], ["O", 0.833, 0.1487, 0.9662], ["O", 0.8958, 0.5597, 0.9266], ["O", 0.8711, 0.3435, 0.6663], ["O", 0.9594, 0.3801, 0.835], ["Si", 0.5226, 0.4529, 0.6891], ["O", 0.8441, 0.1801, 0.621], ["Si", 0.8178, 0.6538, 0.9298], ["O", 0.9103, 0.8117, 0.9165], ["O", 0.9649, 0.5275, 0.7898], ["O", 0.8495, 0.0172, 0.9183]]}, "definitions": "The barrier for holes is the channel's valence edge less the insulator's, and that for electrons is the insulator's conduction edge less the channel's. By our own rule, the glass's valence edge passes over one filled level for every 20 anions, which in oxides usually puts it 0.2 to 0.7 eV under the highest, and with nitrogen can put it further. Its conduction edge passes over up to as many empty levels that are spread over fewer than ten atoms.", "run_times": ["r²SCAN and HSE06 on the channel's crystal (8 atoms): 8 s on 16 vCPUs (Intel Xeon).", "melt, quench and vibrations of the glass with PET-MAD, 6 runs (120 atoms): 2,360 to 2,807 s each on 4 vCPUs (AMD EPYC).", "r²SCAN relaxation of the glass in the DFT code, 6 runs (120 atoms): 118 to 1,053 s each on 16 vCPUs (AMD EPYC, Intel Xeon).", "levels of the glass in the DFT code, once with HSE06 and twice with dielectric-dependent PBE0, 6 runs (120 atoms): 264 to 503 s each on 16 vCPUs (AMD EPYC, Intel Xeon).", "melt and quench of the insulator on the channel with PET-MAD, 10 runs (285 atoms): 731 to 1,757 s each on 16 vCPUs (AMD EPYC, Intel Xeon).", "r²SCAN relaxation of the stack in the DFT code, 10 runs (381 atoms): 177 to 493 s each on 16 vCPUs (AMD EPYC, Intel Xeon)."]}